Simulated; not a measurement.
{"formula": "VRh", "space_group": "P4/mmm", "property": "surface energy and work function", "of": {"face": "(0 0 1)", "termination": "half a plane of Rh, with V at 1.81 Å beneath it as cut"}, "method": {"name": "r²SCAN on a slab", "program": "dft", "known_error": "In our r²SCAN tests, work functions were 0.2 eV too low on average and up to 0.7 (37 faces of 16 crystals), and five elements' mean surface energies within 21% of measurement; compounds' are untested."}, "notes": ["The surface stress is rough: in our test on one face of a metal, it went from 0.8 to 1.9 N/m with the mesh and the thickness.", "The cut leaves half of one plane on each side, and a face that ends in a whole plane can have very different values.", "The cut breaks 54.2 V–Rh (2.64 Å) and 13.5 Rh–Rh (2.72 Å) bonds per nm², for the two new faces together.", "The slab is bare and stoichiometric. A learned potential (PET-OMat) chose its cut and starting positions, from which r²SCAN relaxed it. A reconstruction may have been missed, and no other thickness was tried.", "The remaining notes are on the crystal's structure and ground state.", "A real form can lie above another if it is made at high pressure or temperature. DFT can also misrank two forms, as r²SCAN puts rutile above anatase, and hcp Co above bcc."], "structure": {"cell": {"a": 2.718, "c": 3.628}, "sites": [["V", "1a", 0, 0, 0], ["Rh", "1d", 0.5, 0.5, 0.5]], "relaxed_in": "r²SCAN", "starting_structure": "a measured one from the Crystallography Open Database", "slab": {"atoms": 16, "thickness_A": 14.5, "surface_cell": {"a": 2.72, "b": 5.43, "gamma": 90.0}}}, "values": {"surface_energy_J_per_m2": 2.79, "work_function_eV": 4.2, "tensile_surface_stress_averaged_over_directions_N_per_m": 2.3, "outer_atoms_move_out_from_slab_middle_A": {"Rh": -0.18}}, "ground_state": {"method": "r²SCAN", "program": "dft", "energy_above_hull_meV_per_atom": 43, "magnetic_order": "none"}, "notes_on_the_results": {"notes": ["Another cut of this face gives 2.96 J/m², as the mean of its two sides.", "The remaining notes are on the crystal's structure and ground state.", "The crystal lies 43 meV per atom above another structure of this formula, one from the Materials Project in space group Cmmm."]}, "run_times": {"this_property": ["The learned potential PET-OMat, first guess at the structure, which DFT may not use (2 atoms): 7 s on 4 vCPUs (AMD EPYC).", "The learned potential PET-OMat, screening and relaxations of candidate slabs, 3 runs (at most 112 atoms): from 16 s (1 face) to 77 s (12 faces) on 16 vCPUs (AMD EPYC), summing to 1.9 min.", "r²SCAN relaxation in a fixed cell, 4 runs (cell with vacuum): from 15 s (14 atoms, 112 k-points, 4 steps) to 26 s (24 atoms, 70 k-points, 4 steps) on 16 vCPUs (AMD EPYC), summing to 85 s.", "r²SCAN relaxation in a fixed cell (8 atoms, 196 k-points, cell with vacuum, 6 steps): 17 s on 4 vCPUs (AMD EPYC).", "r²SCAN single point, 4 runs (cell with vacuum): from 18 s (12 atoms, 300 k-points) to 40 s (24 atoms, 160 k-points) on 16 vCPUs, summing to 97 s.", "r²SCAN single point, 6 runs: from 7 s to 14 s (both of those: 2 atoms, 7,200 k-points) on 4 vCPUs (AMD EPYC), summing to 65 s.", "Together these used 85 vCPU-minutes.", "These runs were for 5 cuts of its faces together."]}}